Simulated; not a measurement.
{"formula": "Ti3Pt3Zn2", "space_group": "Immm", "property": "magnetic ground state among collinear orders", "method": {"name": "r²SCAN", "program": "dft", "known_error": "On metals with no moment on V to Ni or in an f shell in our tests, it told rightly whether a magnet has a net moment or is an antiferromagnet in 4 of 7, gave moments to 7 of 18 that have no magnetic order, and made weak magnets' moments several times too large. Its competing phases and elements may have used any of our builds. Put on one zero, their energies agreed within 0.13 meV per atom in nine of ten, but about one magnetic run in fifty ended in another state."}, "notes": ["The moments are spins alone, and a site's is that within a sphere whose radius is about 0.4 of its atom's shortest bond.", "A label such as Ti1 counts that element's sites, in the structure's order.", "The values with spin–orbit coupling rest on a further run, with no atom moved and the spins started along c. All the others leave it out.", "r²SCAN can give a metal moments that are too large, or that the real one lacks, and can choose the wrong order."], "caution": "Some of these results are doubtful; see the notes after them.", "structure": {"cell": {"a": 3.965, "b": 3.988, "c": 15.086}, "sites": [["Ti", "2a", 0, 0, 0], ["Ti", "4j", 0.5, 0, 0.3762], ["Pt", "2c", 0.5, 0.5, 0], ["Pt", "4j", 0.5, 0, 0.132], ["Zn", "4i", 0, 0, 0.2496]], "relaxed_in": "r²SCAN", "starting_structure": "a calculated one from the Alexandria database"}, "values": {"magnetic_order": "antiferromagnetic", "kind_of_order_is_decided_in_this_method": true, "net_moment_μB_per_formula_unit": 0.0, "site_moments_μB": {"Ti1": [0.82, -0.82], "Ti2": [0.49, -0.49]}, "with_spin_orbit": {"sizes_of_spin_moments_μB": {"Ti": {"from": 0.47, "to": 0.8}}}, "without_it_on_the_same_k_points": {"sizes_of_spin_moments_μB": {"Ti": {"from": 0.48, "to": 0.81}}}, "list_of_orders": [{"order": "the ground state's order (spins opposed in none of the Ti1–Ti2 pairs at 2.73 Å, none of the Ti2–Ti2 pairs at 3.73 Å, half of the Ti1–Ti1 pairs at 3.98 Å and half of the Ti2–Ti2 pairs at 4.73 Å)", "energy_meV_per_magnetic_atom": -6.3}, {"order": "spins opposed in none of the Ti1–Ti2 pairs at 2.73 Å, none of the Ti2–Ti2 pairs at 3.73 Å, 1/4 of the Ti1–Ti1 pairs at 3.98 Å and 3/4 of the Ti2–Ti2 pairs at 4.73 Å", "energy_meV_per_magnetic_atom": -2.1}, {"order": "spins opposed in none of the Ti1–Ti2 pairs at 2.73 Å, none of the Ti2–Ti2 pairs at 3.73 Å, none of the Ti1–Ti1 pairs at 3.98 Å and all of the Ti2–Ti2 pairs at 4.73 Å", "energy_meV_per_magnetic_atom": -0.1}, {"order": "parallel spins", "energy_meV_per_magnetic_atom": 0}]}, "ground_state": {"method": "r²SCAN", "program": "dft", "energy_above_hull_meV_per_atom": 57}, "notes_on_the_results": {"notes": ["By their coarse meshes of k-points, the list's energies can be several meV off.", "Spins are parallel out to 3.73 Å, and opposed in all of the Ti1–Ti1 pairs at 3.96 Å and in all of the Ti2–Ti2 pairs at 3.96 Å. The spins form alternating (101) layers, 3.8 Å apart.", "This is the lowest state found from 13 collinear starts. The list's distances and energies, per Ti, are from rougher runs with fewer k-points, on the structure relaxed from parallel spins. With the two compared states relaxed and with the full k-points, this state lies 7.1 meV per Ti below parallel spins. The list leaves out further states, from +33 up."]}}